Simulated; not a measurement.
{"material": "amorphous Ti₀.₉Si₀.₁O₂ on GaN", "family": "amorphous insulators on GaN and silicon carbide", "design": {"channel": "GaN", "host": "Ti", "guest": "Si", "share": 0.1, "nitrogen": 0}, "what": "one cell of amorphous Ti₀.₉Si₀.₁O₂", "formula": "Ti32O72Si4", "method": "Quenched from the melt with the learned potential PET-MAD, which also gave the vibrations, and relaxed with its cell in r²SCAN (our DFT code). The gap with vibrations is from one snapshot, so its difference from the gap at rest is noisy. A gap is at Γ. It passes over one filled level for every 20 anions, and up to as many empty ones that are spread over fewer than ten atoms. The number of empty levels that are passed over is 3 in r²SCAN, 1 in HSE06, and in dielectric-dependent PBE0 1 at rest and 1 in the snapshot. So those four gaps may not all end on the same level. With 1 empty level passed over in each, and the same filled ones, the gaps would be 3.59, 4.83, 5.58 and 5.30 eV. Our DFT code is version 0.2.0, and VASP is version 6.6.1, in our patched build r10. PET-MAD gives forces in two ways, as the gradient of its energy and by a quicker direct prediction, which needn't agree with it. This cell was quenched with the gradient, and the glasses in the method's own check against measurements with the direct forces. The optical permittivity is from r²SCAN in VASP.", "check_against_measurements": {"summary": "Barriers for holes were compared with 18 photoemission values from three groups, mostly of simple oxides on GaN. A change of insulator within one group's values was 0.63 eV off, against 1.03 eV for predicting no change, but among the metal oxides alone it was hardly better than predicting no change. Barriers for electrons failed the same check (1.6 eV off, no better than no change), and oxynitrides, the interface's own dipole and the other properties are unchecked.", "properties": {"barrier for holes": {"bar": "missed, with an error in a change of 0.63 eV, where 0.5 was allowed and predicting no change gives 1.03", "least_change_taken_as_resolved": "0.65 eV"}}, "failed": {"barrier for electrons": "an error in a change of 1.63 eV, against a bar of 0.50 and 1.60 for predicting no change"}}, "known_limit": "Against 12 measured cases on GaN and SiC, ten of this method's conduction edges were within about 0.8 eV, as often high as low. MgO's was about 3 eV too low, and that of an oxide of Al and Ti 1.5 eV too high. So a change in the barrier for electrons between insulators was no better than predicting none.", "caveats": ["By our own rule, a cell is partly crystallised if its cations' strongest Bragg peak is over half a perfect crystal's. Glassy ones have 0.15 to 0.4 of it, and some lie between.", "The hybrid's gaps of these glasses can miss those of real films by about 2 eV either way. Silica's is 9.9 eV against a measured 8.9 (Afanas'ev and Stesmans, 2000), and MgO's barriers on GaN are 2.3 eV for holes and 0.1 for electrons, against a measured 1.2 and 2.8 (Supardan and colleagues, 2019)."], "quench_ps": 13.8, "partly_crystallised": false, "density_g_cm3": 2.962, "optical_permittivity_zz": 4.038, "gap_ev": {"r2scan": 3.729, "hse06": 4.833, "dielectric_dependent_pbe0": 5.578, "dielectric_dependent_pbe0_with_vibrations": 5.301}, "cations": {"Si": {"anions_around": 4.0, "median_bond_angstrom": 1.627}, "Ti": {"anions_around": 4.969, "median_bond_angstrom": 1.879}}, "largest_force_left_ev_angstrom": 0.059, "structure_from_learned_potential": {"lattice_angstrom": [[11.589, 0.0, 0.0], [0.0, 11.589, 0.0], [0.0, 0.0, 11.589]], "sites_fractional": [["Ti", 0.6203, 0.8958, 0.717], ["O", 0.2134, 0.3941, 0.8395], ["O", 0.8203, 0.4118, 0.0505], ["Ti", 0.8088, 0.842, 0.4689], ["Ti", 0.0768, 0.6328, 0.0054], ["Ti", 0.2233, 0.096, 0.9816], ["O", 0.6857, 0.8065, 0.571], ["Ti", 0.948, 0.4435, 0.1316], ["Ti", 0.4221, 0.0613, 0.1848], ["O", 0.0444, 0.4482, 0.002], ["Ti", 0.9094, 0.3212, 0.3677], ["O", 0.3534, 0.4885, 0.5804], ["O", 0.6439, 0.7704, 0.8071], ["Ti", 0.6834, 0.4777, 0.0792], ["Ti", 0.0309, 0.1539, 0.1814], ["Ti", 0.4252, 0.0374, 0.5179], ["Ti", 0.6935, 0.473, 0.329], ["O", 0.1411, 0.2305, 0.6235], ["Ti", 0.7897, 0.3013, 0.7411], ["O", 0.9765, 0.6081, 0.1436], ["O", 0.0567, 0.7787, 0.9985], ["O", 0.3665, 0.2826, 0.9965], ["O", 0.0468, 0.0181, 0.4845], ["Ti", 0.0626, 0.4314, 0.8338], ["O", 0.719, 0.5778, 0.2045], ["O", 0.6182, 0.3886, 0.1992], ["Si", 0.3203, 0.6541, 0.8865], ["O", 0.3516, 0.7899, 0.8972], ["O", 0.0929, 0.4679, 0.6638], ["O", 0.519, 0.9662, 0.8245], ["O", 0.5787, 0.5412, 0.6745], ["O", 0.4638, 0.3576, 0.7863], ["O", 0.7374, 0.3128, 0.3958], ["O", 0.8493, 0.7374, 0.3531], ["Ti", 0.0319, 0.9124, 0.6514], ["O", 0.5349, 0.9561, 0.1966], ["O", 0.5226, 0.5279, 0.3552], ["O", 0.3132, 0.0358, 0.2829], ["O", 0.9998, 0.318, 0.2141], ["Ti", 0.5011, 0.5156, 0.5326], ["O", 0.4914, 0.6873, 0.1919], ["O", 0.934, 0.1582, 0.3298], ["O", 0.8024, 0.1864, 0.8504], ["O", 0.3996, 0.4722, 0.1718], ["Ti", 0.0199, 0.3238, 0.601], ["O", 0.3894, 0.1128, 0.6528], ["O", 0.859, 0.454, 0.293], ["O", 0.1607, 0.1869, 0.0869], ["O", 0.7403, 0.9887, 0.7222], ["Si", 0.9289, 0.0884, 0.4541], ["O", 0.1194, 0.989, 0.9697], ["O", 0.6905, 0.2293, 0.6408], ["Si", 0.9243, 0.689, 0.7962], ["O", 0.5603, 0.8269, 0.0155], ["O", 0.3172, 0.6311, 0.3188], ["Ti", 0.1802, 0.9899, 0.3722], ["O", 0.8463, 0.6332, 0.6941], ["O", 0.9984, 0.7996, 0.7574], ["O", 0.255, 0.636, 0.7641], ["O", 0.9672, 0.3238, 0.7748], ["O", 0.6309, 0.8156, 0.3495], ["O", 0.1832, 0.9531, 0.6729], ["Ti", 0.63, 0.2446, 0.498], ["O", 0.0205, 0.5947, 0.8468], ["O", 0.4577, 0.6809, 0.507], ["O", 0.5365, 0.122, 0.4512], ["O", 0.7345, 0.7776, 0.1188], ["O", 0.5682, 0.3947, 0.989], ["Ti", 0.2243, 0.5594, 0.6346], ["Ti", 0.4708, 0.3447, 0.1122], ["Ti", 0.7482, 0.5247, 0.6377], ["Ti", 0.6951, 0.7377, 0.9509], ["O", 0.3647, 0.0196, 0.0312], ["O", 0.9353, 0.8309, 0.5489], ["Ti", 0.2321, 0.1015, 0.6547], ["Ti", 0.2993, 0.7428, 0.4279], ["O", 0.8616, 0.9365, 0.9363], ["Ti", 0.591, 0.8092, 0.1919], ["O", 0.9702, 0.0367, 0.7224], ["Ti", 0.8475, 0.042, 0.8196], ["O", 0.0248, 0.3798, 0.4529], ["O", 0.2065, 0.6767, 0.5358], ["O", 0.6973, 0.5371, 0.4841], ["Ti", 0.9811, 0.9282, 0.0362], ["O", 0.5329, 0.3604, 0.5112], ["O", 0.9419, 0.8515, 0.1705], ["Ti", 0.3322, 0.2954, 0.8495], ["O", 0.2657, 0.0685, 0.4927], ["O", 0.4686, 0.2102, 0.19], ["O", 0.5128, 0.9244, 0.5995], ["O", 0.2521, 0.1531, 0.8295], ["O", 0.8455, 0.7084, 0.9099], ["O", 0.4347, 0.5736, 0.8814], ["O", 0.9147, 0.2044, 0.5351], ["Ti", 0.5492, 0.4763, 0.8364], ["O", 0.9423, 0.0831, 0.0838], ["O", 0.819, 0.0016, 0.449], ["O", 0.845, 0.4038, 0.6157], ["Ti", 0.5436, 0.8076, 0.4818], ["Ti", 0.4476, 0.903, 0.9419], ["Si", 0.4319, 0.5781, 0.2582], ["O", 0.4031, 0.8789, 0.4313], ["O", 0.2327, 0.6169, 0.9899], ["O", 0.6496, 0.5909, 0.9642], ["O", 0.7138, 0.4287, 0.7897], ["O", 0.0951, 0.0296, 0.2508], ["O", 0.1862, 0.8364, 0.372], ["Ti", 0.8655, 0.7227, 0.2032]]}, "structure_after_r2scan": {"lattice_angstrom": [[11.788, -0.142, 0.259], [-0.142, 11.746, -0.34], [0.259, -0.34, 11.338]], "sites_fractional": [["Ti", 0.6237, 0.896, 0.7177], ["O", 0.2189, 0.3924, 0.842], ["O", 0.8229, 0.4084, 0.0444], ["Ti", 0.8219, 0.8505, 0.4783], ["Ti", 0.0789, 0.6412, 0.0175], ["Ti", 0.2068, 0.0908, 0.9754], ["O", 0.6866, 0.8153, 0.5593], ["Ti", 0.9422, 0.4453, 0.1323], ["Ti", 0.4082, 0.0617, 0.1699], ["O", 0.0473, 0.4495, 0.0079], ["Ti", 0.9041, 0.3373, 0.3716], ["O", 0.3618, 0.5003, 0.5761], ["O", 0.6707, 0.7719, 0.7917], ["Ti", 0.6872, 0.4744, 0.0682], ["Ti", 0.0227, 0.1525, 0.1939], ["Ti", 0.4269, 0.0394, 0.5247], ["Ti", 0.6941, 0.4738, 0.3256], ["O", 0.1516, 0.2367, 0.6204], ["Ti", 0.7963, 0.2857, 0.7035], ["O", 0.9662, 0.6127, 0.1457], ["O", 0.0654, 0.7839, 0.0117], ["O", 0.3662, 0.2859, 0.9961], ["O", 0.0518, 0.0327, 0.493], ["Ti", 0.0727, 0.4371, 0.8384], ["O", 0.7256, 0.5757, 0.1975], ["O", 0.6193, 0.3912, 0.1942], ["Si", 0.3255, 0.6487, 0.9055], ["O", 0.3496, 0.7854, 0.9244], ["O", 0.1111, 0.4719, 0.663], ["O", 0.5225, 0.9492, 0.84], ["O", 0.5845, 0.5439, 0.6834], ["O", 0.4618, 0.3575, 0.7815], ["O", 0.7339, 0.3159, 0.3807], ["O", 0.8306, 0.7458, 0.3527], ["Ti", 0.0384, 0.904, 0.6632], ["O", 0.4959, 0.9343, 0.1421], ["O", 0.5303, 0.5353, 0.3564], ["O", 0.3045, 0.0366, 0.2767], ["O", 0.9786, 0.3162, 0.2116], ["Ti", 0.5134, 0.5269, 0.5365], ["O", 0.4952, 0.6601, 0.1739], ["O", 0.9339, 0.1704, 0.3555], ["O", 0.8057, 0.1965, 0.8309], ["O", 0.3964, 0.4542, 0.1897], ["Ti", 0.0379, 0.3307, 0.6035], ["O", 0.384, 0.1226, 0.6601], ["O", 0.8622, 0.4684, 0.3025], ["O", 0.1484, 0.1836, 0.0904], ["O", 0.7381, 0.9944, 0.721], ["Si", 0.9338, 0.099, 0.4766], ["O", 0.0984, 0.989, 0.9548], ["O", 0.6859, 0.2195, 0.6136], ["Si", 0.9348, 0.6829, 0.8048], ["O", 0.5591, 0.7914, 0.995], ["O", 0.33, 0.6365, 0.3294], ["Ti", 0.1746, 0.9933, 0.374], ["O", 0.859, 0.6195, 0.7036], ["O", 0.0095, 0.7914, 0.7639], ["O", 0.2661, 0.6307, 0.7791], ["O", 0.9721, 0.3425, 0.7692], ["O", 0.6009, 0.8253, 0.327], ["O", 0.1848, 0.9561, 0.6721], ["Ti", 0.6194, 0.2475, 0.4787], ["O", 0.028, 0.5963, 0.8563], ["O", 0.4805, 0.6873, 0.5253], ["O", 0.5257, 0.1218, 0.4378], ["O", 0.7216, 0.7708, 0.1117], ["O", 0.5693, 0.3917, 0.9839], ["Ti", 0.2371, 0.5697, 0.6368], ["Ti", 0.4734, 0.3391, 0.11], ["Ti", 0.7556, 0.5164, 0.6391], ["Ti", 0.6998, 0.7279, 0.9368], ["O", 0.3453, 0.0257, 0.0214], ["O", 0.9459, 0.8297, 0.5524], ["Ti", 0.2271, 0.1056, 0.6535], ["Ti", 0.2886, 0.7563, 0.4298], ["O", 0.8472, 0.9449, 0.9369], ["Ti", 0.5741, 0.7948, 0.1704], ["O", 0.9711, 0.027, 0.734], ["Ti", 0.8422, 0.0484, 0.8218], ["O", 0.0323, 0.3678, 0.4493], ["O", 0.2141, 0.694, 0.5536], ["O", 0.6962, 0.5358, 0.4863], ["Ti", 0.9653, 0.9254, 0.0312], ["O", 0.5347, 0.3663, 0.5058], ["O", 0.9191, 0.8513, 0.1652], ["Ti", 0.3317, 0.2936, 0.8478], ["O", 0.2723, 0.0654, 0.4924], ["O", 0.4752, 0.2024, 0.1769], ["O", 0.5224, 0.9382, 0.6], ["O", 0.2375, 0.1568, 0.83], ["O", 0.8578, 0.7149, 0.923], ["O", 0.4388, 0.5724, 0.8952], ["O", 0.9187, 0.2, 0.5828], ["Ti", 0.5496, 0.4752, 0.8339], ["O", 0.9335, 0.0742, 0.1012], ["O", 0.8301, 0.0058, 0.4643], ["O", 0.8497, 0.4025, 0.5849], ["Ti", 0.5441, 0.8151, 0.479], ["Ti", 0.4501, 0.8954, 0.9655], ["Si", 0.4362, 0.5701, 0.2631], ["O", 0.3954, 0.8766, 0.4449], ["O", 0.232, 0.6131, 0.0075], ["O", 0.6654, 0.5767, 0.9433], ["O", 0.7166, 0.4131, 0.7636], ["O", 0.0886, 0.0333, 0.2586], ["O", 0.1798, 0.8392, 0.3708], ["Ti", 0.8476, 0.7214, 0.1978]]}, "run_times": ["r²SCAN and HSE06 on the channel's crystal in our DFT code (4 atoms): 11 s on 16 vCPUs (Intel Xeon).", "melt and quench of the insulator on the channel with PET-MAD, 10 runs (288 atoms): 1,422 to 3,079 s each on 16 vCPUs (AMD EPYC, Intel Xeon).", "r²SCAN relaxation of the stack in our DFT code, 10 runs (378 atoms): 471 to 1,401 s each on 16 vCPUs (AMD EPYC, Intel Xeon).", "melt, quench and vibrations of the glass with PET-MAD, on its energy's gradient, 6 runs (108 atoms): 4,303 to 5,772 s each on 4 vCPUs (AMD EPYC).", "r²SCAN relaxation of the glass in our DFT code, 6 runs (108 atoms): 199 to 371 s each on 16 vCPUs (AMD EPYC, Intel Xeon).", "levels of the glass in our DFT code, once with HSE06 and twice with dielectric-dependent PBE0, 6 runs (108 atoms): 349 to 1,099 s each on 16 vCPUs (AMD EPYC, Intel Xeon)."]}